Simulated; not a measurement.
{"subject": "a clean grain boundary", "material": "Rh (fcc)", "boundary": "Σ33 (714)[11-2] symmetric tilt boundary", "method": "Plane-wave PAW DFT in our DFT code, at 0 K, without vibrations or spin–orbit coupling. The cell is a periodic bicrystal of 98 atoms, with two equivalent boundaries about 12 Å apart. r²SCAN relaxed its atoms (to 0.01 eV/Å, from a shaken start in place of the program's test for saddles) and its third vector, with the other two held at r²SCAN's bulk lattice. The boundary's energy is the bicrystal's excess over the perfect crystal, on the same k-points in the plane. The work of separation is the energy to part one boundary into two faces in the same repeat, so it has no plastic work and no larger reconstruction. The faces are as the cut leaves them, and may keep part of the boundary. r²SCAN relaxed the faces on a coarser mesh, and their energy is on the bicrystal's. The values in PBEsol and RPBE are single points on r²SCAN's structures, scaled evenly to each method's own bulk volume. The bicrystal's mesh has 60 k-points, a Gaussian smearing of 0.15 eV is extrapolated to none, and the smooth cutoff's middle is 450 eV in r²SCAN, 450 eV in PBEsol and 450 eV in RPBE. The search for lower electronic states was on for these energies.", "search": "Potentials only proposed the structures. 1,808 trials, many with annealing, varied the grains' slide and the boundary's number of atoms, in repeats of up to 2 coincidence cells. Most ran on the learned potential NEP89, and the learned potential PET-MAD ranked the best. The first two searches, which were independent, ended on the same energy. r²SCAN relaxed 4 candidates, and this is the lowest that ended soundly, or the simplest within 0.003 J/m² plus 0.7% of it. The cut is the weakest that the potential found among 99 flat and wavy ones, with the two weakest compared in r²SCAN.", "lab_check": "This sort missed its lab check, of clean boundaries in metals. The median of three of our higher-energy boundaries stood for a polycrystal. The energies were measured hot, and ours are at 0 K. Works of separation are unchecked.", "our_tests": "These are of samples from all our crystals. Of 62 boundaries searched again, about three times as long and from other seeds, 4 fell by 3 to 5% in energy and no other by over 1%. In 30, grains 1.7 times as thick changed the energy by 1.3% on average (at most 6.5%), and the excess volume by 0.03 Å (10% of its mean). Relaxing 13 again, with no symmetry and the program's own tolerances and test for saddles, left 12 within 0.5%, while one grain of the other transformed. On six, VASP's r²SCAN was within 3% of our DFT code's in the work of separation, and in the energy within 4%, or 0.003 J/m² for a twin of 0.02.", "doubts": ["Some of these results are doubtful; see the notes after them."], "geometry": {"relation": "The upper grain is the lower one turned by 180° about the boundary's normal.", "disorientation_deg": 33.6, "lower_grain's_directions": {"x": "[11-2]", "y": "[-131]"}, "r²SCAN_lattice_constants_A": [3.801, 3.801, 3.801], "in_series": ["symmetric tilt about [11-2], at 117.0° (the tilt angle, which is 0° on (1-10))"]}, "boundary_energy_J_m2": {"r²SCAN": 1.587, "PBEsol": 1.743, "RPBE": 1.42}, "work_of_separation_J_m2": {"r²SCAN": 3.96, "PBEsol": 4.31, "RPBE": 3.12}, "agreement": "The methods agree on the sign of the boundary's energy, and span 20% of r²SCAN's value. The methods agree on the sign of the work of separation, and span 30% of r²SCAN's value.", "r²SCAN_form": {"about": "A bond joins atoms within 3.24 Å. An atom is disturbed if its nearest shells, of twelve or more atoms, lie, as a root mean square, over a tenth of the shortest bond from their places in either grain. A hole's radius is the distance from its middle to the nearest nucleus. Counts are for one boundary.", "excess_volume_A3_per_A2": 0.34, "repeat_in_coincidence_cells": 1, "repeat's_area_A2": 58.7, "the_boundary's_plane_is": "no mirror or glide plane", "disturbed_atoms_per_nm2": 29.0, "net_bonds_missing_per_nm2": 13.6, "bonds_cut_in_separation_per_nm2": 47.7, "shortest_distances_A": {"bicrystal": {"Rh–Rh": 2.34}, "bulk": {"Rh–Rh": 2.69}}, "roomiest_hole's_radius_A": {"bicrystal": 2.25, "bulk": 1.9}}, "r²SCAN_sites": {"about": "The 12 most disturbed of the boundary's unlike sites, and then the bulk's.", "columns": ["element", "height_over_the_boundary_A", "in_each_repeat", "bonds", "shortest_bond_A", "mean_bond_A", "voronoi_volume_A3", "bader_charge_e"], "rows": [["Rh", -0.04, 1, 10, 2.6, 2.65, 14.5, -0.03], ["Rh", -0.04, 1, 12, 2.73, 2.8, 16.0, -0.02], ["Rh", -0.04, 1, 10, 2.52, 2.6, 13.5, -0.04], ["Rh", -0.1, 1, 12, 2.67, 2.91, 17.2, 0.04], ["Rh", -0.08, 1, 14, 2.63, 2.89, 16.1, 0.01], ["Rh", 1.13, 1, 10, 2.34, 2.62, 13.8, 0.0], ["Rh", -1.21, 1, 10, 2.34, 2.62, 13.8, 0.0], ["Rh", 1.24, 1, 11, 2.57, 2.7, 14.5, -0.02], ["Rh", -1.33, 1, 11, 2.57, 2.69, 14.4, -0.02], ["Rh", 1.2, 1, 11, 2.48, 2.66, 13.8, -0.02], ["Rh", 1.91, 1, 11, 2.61, 2.71, 15.0, 0.0], ["Rh", -1.28, 1, 11, 2.48, 2.66, 13.8, -0.02], ["Rh", "bulk", null, 12, 2.69, 2.69, 13.7, 0.0]]}, "r²SCAN_other_forms": [{"repeat_in_coincidence_cells": 1, "boundary_energy_J_m2": 1.601, "excess_volume_A3_per_A2": 0.35}, {"repeat_in_coincidence_cells": 2, "boundary_energy_J_m2": 1.62, "excess_volume_A3_per_A2": 0.32}], "r²SCAN_structure": {"about": "The relaxed bicrystal, in Cartesian Å. One boundary lies at z = 11.80, and the other at about 0.", "cell": [[4.655, 0.0, 0.0], [0.0, 12.605, 0.0], [0.0, 0.0, 23.606]], "atoms": ["Rh 2.01 10.31 1.13", "Rh 2.73 5.72 1.20", "Rh 3.50 1.13 1.24", "Rh 4.35 9.19 1.51", "Rh 0.43 4.57 1.66", "Rh 1.17 0.05 1.91", "Rh 1.93 8.01 2.36", "Rh 2.70 3.42 2.44", "Rh 3.55 11.51 2.71", "Rh 4.31 6.87 2.92", "Rh 0.40 2.30 3.08", "Rh 1.15 10.33 3.51", "Rh 1.94 5.73 3.67", "Rh 2.72 1.15 3.83", "Rh 3.52 9.17 4.13", "Rh 4.28 4.58 4.29", "Rh 0.40 0.02 4.57", "Rh 1.17 8.03 4.87", "Rh 1.94 3.42 5.01", "Rh 2.73 11.47 5.28", "Rh 3.51 6.89 5.52", "Rh 4.28 2.30 5.68", "Rh 0.40 10.31 6.04", "Rh 1.17 5.73 6.20", "Rh 1.95 1.14 6.43", "Rh 2.74 9.19 6.71", "Rh 3.51 4.59 6.85", "Rh 4.28 12.59 7.14", "Rh 0.40 8.04 7.43", "Rh 1.17 3.44 7.59", "Rh 1.96 11.46 7.88", "Rh 2.74 6.89 8.05", "Rh 3.53 2.28 8.20", "Rh 4.28 10.32 8.64", "Rh 0.38 5.75 8.80", "Rh 1.13 1.11 9.00", "Rh 1.98 9.19 9.28", "Rh 2.75 4.60 9.36", "Rh 3.51 12.57 9.79", "Rh 4.25 8.05 10.05", "Rh 0.33 3.42 10.20", "Rh 1.18 11.48 10.47", "Rh 1.96 6.90 10.52", "Rh 2.68 2.30 10.59", "Rh 3.47 10.57 11.71", "Rh 4.29 5.84 11.73", "Rh 1.96 4.60 11.76", "Rh 1.19 9.18 11.76", "Rh 0.36 1.14 11.76", "Rh 2.65 2.30 12.93", "Rh 1.92 6.89 13.00", "Rh 1.15 11.47 13.04", "Rh 0.30 3.42 13.31", "Rh 4.23 8.04 13.47", "Rh 3.48 12.56 13.71", "Rh 2.73 4.59 14.17", "Rh 1.95 9.18 14.24", "Rh 1.11 1.10 14.51", "Rh 0.35 5.74 14.73", "Rh 4.25 10.31 14.88", "Rh 3.51 2.27 15.31", "Rh 2.71 6.88 15.47", "Rh 1.93 11.46 15.64", "Rh 1.14 3.43 15.93", "Rh 0.38 8.03 16.09", "Rh 4.26 12.58 16.37", "Rh 3.48 4.58 16.67", "Rh 2.72 9.19 16.81", "Rh 1.92 1.13 17.09", "Rh 1.14 5.72 17.32", "Rh 0.37 10.31 17.48", "Rh 4.26 2.29 17.84", "Rh 3.49 6.88 18.01", "Rh 2.71 11.46 18.23", "Rh 1.91 3.41 18.52", "Rh 1.15 8.02 18.65", "Rh 0.37 0.01 18.94", "Rh 4.25 4.57 19.23", "Rh 3.49 9.16 19.39", "Rh 2.70 1.14 19.68", "Rh 1.92 5.72 19.85", "Rh 1.13 10.33 20.01", "Rh 0.37 2.29 20.44", "Rh 4.28 6.86 20.60", "Rh 3.52 11.50 20.80", "Rh 2.68 3.41 21.08", "Rh 1.90 8.01 21.16", "Rh 1.15 0.03 21.60", "Rh 0.40 4.56 21.85", "Rh 4.33 9.19 22.00", "Rh 3.48 1.12 22.27", "Rh 2.70 5.71 22.33", "Rh 1.98 10.31 22.40", "Rh 1.19 2.03 23.51", "Rh 0.36 6.77 23.53", "Rh 2.69 8.00 23.56", "Rh 3.47 3.43 23.57", "Rh 4.30 11.46 23.57"]}, "notes_on_the_results": {"doubts": ["With all its atoms free, the cleaved cell's thin grains or its second boundary changed, and r²SCAN's work of separation was 3.93 J/m². So the half of it around that boundary was held, which can leave the work a few per cent high.", "On the final mesh the cleaved cell has a force of 0.3 eV/Å left, counting its held atoms.", "In r²SCAN the cleaved cell is spin-polarised."]}, "run_times": ["search for the boundary's low forms, on the learned potential NEP89 (in LAMMPS) and the learned potential PET-MAD, 2 runs: 479 to 1,227 s each on 16 vCPUs (AMD EPYC, Intel Xeon).", "r²SCAN relaxation of the bulk, in our DFT code (1 atoms): 15 s on 16 vCPUs (AMD EPYC).", "r²SCAN relaxation of one form of the boundary, with single points of it and of the perfect crystal, in our DFT code, 3 runs (98 to 102 atoms): 630 to 746 s each on 16 vCPUs (AMD EPYC).", "r²SCAN relaxation of one form of the boundary, with single points of it and of the perfect crystal, in our DFT code (194 atoms): 839 s on 32 vCPUs (AMD EPYC).", "r²SCAN single points of the bicrystal and the perfect crystal, in our DFT code (98 atoms): 1,886 s on 16 vCPUs (AMD EPYC).", "search for the weakest cut, on the learned potential PET-MAD, 2 runs (98 atoms): 90 to 146 s each on 16 vCPUs (AMD EPYC, Intel Xeon).", "r²SCAN relaxation and single point of the cleaved cell, in our DFT code, 4 runs (98 atoms): 5,849 to 7,545 s each on 32 vCPUs (AMD EPYC, Intel Xeon).", "PBEsol relaxation of the bulk, in our DFT code (1 atoms): 12 s on 16 vCPUs (AMD EPYC).", "PBEsol single points of the bicrystal and the perfect crystal, in our DFT code (98 atoms): 529 s on 16 vCPUs (AMD EPYC).", "PBEsol single point of the cleaved cell, in our DFT code (98 atoms): 692 s on 32 vCPUs (AMD EPYC).", "RPBE relaxation of the bulk, in our DFT code (1 atoms): 13 s on 16 vCPUs (AMD EPYC).", "RPBE single points of the bicrystal and the perfect crystal, in our DFT code (98 atoms): 992 s on 16 vCPUs (AMD EPYC).", "RPBE single point of the cleaved cell, in our DFT code (98 atoms): 367 s on 32 vCPUs (AMD EPYC).", "r²SCAN single points of the bicrystal and the perfect crystal, in our DFT code, 2 runs (102 to 194 atoms): 1,104 to 3,749 s each on 32 vCPUs (Intel Xeon)."]}